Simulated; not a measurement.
{"formula": "Mo3S4", "space_group": "R-3", "property": "dilute substitutional solute", "of": {"solute": "In"}, "method": {"name": "r²SCAN supercell, relaxed in a fixed cell and corrected for its strain", "program": "dft", "known_error": "In pure non-magnetic metals, plain r²SCAN missed 22 measured heats of solution by 0.13 eV on average and up to 0.5, 32 changes of volume by 0.6 Å³ and up to 3.8, with transition metals' the worst, and 18 bindings with a vacancy by 0.07 eV and up to 0.2, and all three heats at saturation were 0.3 to 0.7 eV too high; no compound was checked."}, "notes": ["One atom of In took the place of one of S or Mo in a supercell of 56 atoms that repeats every 11.0 Å, and the atoms were relaxed in the fixed cell. Each of three unlike sites was calculated.", "An element's sites are numbered in the order in which the structure lists them."], "values": {"replaces": "S", "site": ["S", "6c", 0, 0, 0.2206], "heat_of_solution_from_its_element_eV": 0.32, "chemical_potential_of_the_replaced_atom_for_that_heat_from_its_element_eV": -1.47, "heat_of_solution_at_saturation_eV": 0.39, "change_of_volume_Å3_per_solute_atom": 1.8}, "structure": {"cell": {"a": 9.243, "c": 10.955}, "sites": [["Mo", "18f", 0.0137, 0.1743, 0.3896], ["S", "6c", 0, 0, 0.2206], ["S", "18f", 0.019, 0.3785, 0.2476]], "relaxed_in": "r²SCAN", "starting_structure": "a measured one from the Crystallography Open Database"}, "ground_state": {"method": "r²SCAN", "program": "dft", "energy_above_hull_meV_per_atom": 51, "magnetic_order": "none"}, "notes_on_the_results": {"notes": ["Its heat of solution on S1 is 0.32 eV, counted from tetragonal In (space group I4/mmm). By these energies the host lies above a mixture of other phases, and so can't grow in equilibrium. The conditions that those would set stand in for its growth, with a chemical potential, counted from the element at 0 K, of −1.47 eV for S. The heat would be 0.50 eV on S2 and 2.33 eV on Mo. At saturation the heat on S1 is 0.39 eV, with chemical potentials, counted from the elements at 0 K, of −0.07 eV for In and −1.47 eV for S, in equilibrium with elemental Mo, solid MoS₂ from the Materials Project and solid MoIn₄ from Alexandria. That heat depends on how stable solid MoIn₄ really is, for which only a predicted structure was used. The higher the heat at saturation, the less dissolves. The host lies 51 meV per atom above its competing phases of other formulas, and is taken as level with them for the chemical potentials, which is a convention: setting them by the host and some of those phases could move a heat by many times that much.", "With the In on S1, relaxing moves the nearest atoms: 3 Mo by 0.05 Å outwards. The In ends 0.93 Å off the site, and as nearest neighbours has 6 S at 2.98 to 3.55 Å and 3 Mo at 3.24 Å. By the cell's stress and the host's bulk modulus, each atom of In would swell the crystal by 1.8 Å³, or 9% of a mean atom's volume. This state has no moments, and no run started with one on the solute.", "On S2 the In would change the volume by +3.0 Å³, ends 1.48 Å off the site, and has 3 S at 2.64 to 2.96 Å and 2 Mo at 2.85 to 3.03 Å. On Mo it would change the volume by +7.9 Å³, and has 5 S at 2.41 to 2.63 Å and 5 Mo at 2.92 to 3.24 Å.", "No site between the atoms was calculated. Each cell was relaxed again after the In had been pushed 0.3 Å off its place, so that no symmetry could hold it. That gained no more than 0.02 eV. A lower form may still have been missed. Zero-point motion and the entropy of vibrations are left out."]}, "run_times": {"this_property": ["Choice of a supercell: 3 s on 16 vCPUs (AMD EPYC).", "r²SCAN single point, 9 runs: from 13 s (14 atoms, 640 k-points) to 5.5 min (56 atoms, 3×3×3 k-mesh, spin-polarised) on 16 vCPUs (AMD EPYC), summing to 21 min.", "r²SCAN relaxation in a fixed cell, 9 runs (56 atoms, 3×3×3 k-mesh): from 62 s (11 steps) to 2.7 min (16 steps) on 16 vCPUs (AMD EPYC), summing to 14 min.", "Together these used 9.3 vCPU-hours.", "Its runs, timed or not, include those on the perfect crystal, but not any shared ones behind its elements' energies and its competing phases."]}}